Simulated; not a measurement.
{"formula": "SrBi2Ta2O9", "space_group": "Cmc2_1", "property": "Seebeck coefficient against doping and temperature", "of": {"carriers": "electrons"}, "method": {"name": "Boltzmann equation at a constant relaxation time, on r²SCAN's bands with spin–orbit coupling and without rVV10", "program": "The DFT code and BoltzTraP2 26.3.1", "known_error": "In our only tests with gaps over 1 eV in r²SCAN, on three oxides and TiCoSb, whose gaps reach 2.2 eV, it fell short of all 14 measured coefficients, typically by a third. Our checks add no k-points between the lines that a note describes, so a value can occasionally be off by several times what they show, above all where many bands cross near an edge, as in a supercell."}, "notes": ["Each mass is that of one parabolic band with as many electrons and the same conductivity or Seebeck coefficient.", "While one sign of carrier conducts, the coefficient depends on how the relaxation time changes with energy, and not on its length. The second set of values has scattering in proportion to the density of states, which in doped crystals missed measurements by more, nearly always falling short, and sometimes had the wrong sign.", "The highest power factor is sought among the dopings of 10¹⁷ to 10²¹ per cm³ that give the coefficient the carriers' own sign, and leave the Fermi level within 0.5 eV of the gap.", "Doping only moves the Fermi level in the static crystal's bands, which is crude at 10²¹ per cm³. Phonon drag and polarons are left out, and whether the crystal can be so doped or so heated isn't calculated.", "The remaining notes are on the crystal's structure and ground state.", "A crystal with this formula and space group has been made, but this one began from another, predicted structure, and needn't have the same arrangement of atoms.", "Without spin–orbit coupling, a wide gap in r²SCAN+rVV10 of an oxide of Bi is typically within about 10% of the measured edge of absorption.", "With spin–orbit coupling a gap in r²SCAN+rVV10 is usually too narrow, so it needn't be nearer the real one than the gap without."], "caution": "Some of these results are doubtful; see the notes after them.", "structure": {"cell": {"a": 30, "b": 5.529, "c": 5.512}, "sites": [["Sr", "4a", 0, 0.2452, 0], ["Bi", "8b", 0.1978, 0.2712, 0.564], ["Ta", "8b", 0.0691, 0.2536, 0.5001], ["O", "4a", 0, 0.2089, 0.5018], ["O", "8b", 0.0556, 0.5009, 0.7503], ["O", "8b", 0.0685, -0.0011, 0.2522], ["O", "8b", 0.131, 0.324, 0.5017], ["O", "8b", 0.2154, 0.39, 0.2151]], "relaxed_in": "r²SCAN+rVV10", "starting_structure": "a calculated one from the Materials Project"}, "values": {"net_doping_per_cm3": [1e+18, 1e+19, 1e+20, 1e+21], "seebeck_coefficient_microvolt_per_K": {"300 K": [-542, -344, -155, -51], "600 K": [-632, -434, -242, -92], "900 K": [-689, -491, -296, -124]}, "seebeck_coefficient_with_scattering_by_density_of_states_microvolt_per_K": {"300 K": [-520, -322, -125, -31], "600 K": [-582, -383, -187, -52], "900 K": [-630, -432, -237, -81]}, "seebeck_coefficient_by_axis_microvolt_per_K": {"a": {"300 K": [-518, -320, -130, -22], "600 K": [-623, -426, -239, -70], "900 K": [-679, -481, -287, -106]}, "b": {"300 K": [-557, -359, -173, -60], "600 K": [-662, -465, -272, -106], "900 K": [-716, -518, -322, -137]}, "c": {"300 K": [-536, -338, -146, -40], "600 K": [-614, -416, -222, -76], "900 K": [-667, -469, -274, -109]}}, "conductivity_over_relaxation_time_1e18_per_ohm_m_s": {"300 K": [0.024, 0.24, 2.3, 19], "600 K": [0.022, 0.22, 2.1, 18], "900 K": [0.02, 0.2, 2.0, 17]}, "conductivity_over_relaxation_time_by_axis_1e18_per_ohm_m_s": {"a": {"300 K": [0.00018, 0.0018, 0.016, 0.14], "600 K": [0.00015, 0.0015, 0.014, 0.12], "900 K": [0.00013, 0.0013, 0.013, 0.1]}, "b": {"300 K": [0.023, 0.23, 2.4, 30], "600 K": [0.025, 0.25, 2.6, 28], "900 K": [0.026, 0.26, 2.7, 27]}, "c": {"300 K": [0.048, 0.48, 4.6, 26], "600 K": [0.04, 0.4, 3.8, 26], "900 K": [0.033, 0.33, 3.2, 24]}}, "fermi_level_above_the_conduction_band_bottom_eV": {"300 K": [-0.11, -0.05, 0.03, 0.21], "600 K": [-0.26, -0.14, -0.01, 0.19], "900 K": [-0.44, -0.26, -0.08, 0.17]}, "conductivity_mass_in_electron_masses": {"300 K": [1.2, 1.2, 1.2, 1.5], "600 K": [1.3, 1.3, 1.3, 1.6], "900 K": [1.4, 1.4, 1.4, 1.6]}, "seebeck_mass_in_electron_masses": {"300 K": [1.5, 1.4, 1.4, 1.7], "600 K": [1.5, 1.5, 1.5, 1.6], "900 K": [1.5, 1.5, 1.5, 1.6]}, "highest_power_factor_over_relaxation_time_1e10_W_per_m_K2_s": {"300 K": 5.6, "600 K": 17, "900 K": 27}, "doping_at_that_power_factor_per_cm3": {"300 K": 1e+20, "600 K": 5e+20, "900 K": 7e+20}, "seebeck_coefficient_at_that_power_factor_microvolt_per_K": {"300 K": -149, "600 K": -130, "900 K": -152}, "gap_of_these_bands_eV": 2.43}, "ground_state": {"method": "r²SCAN+rVV10", "program": "dft", "energy_above_hull_meV_per_atom": 120, "magnetic_order": "none"}, "notes_on_the_results": {"notes": ["The bands have a gap of 2.43 eV, against a gap of 2.72 eV without spin–orbit coupling.", "The sums count the calculated bands' states within 1.2 eV of the band edges, with BoltzTraP2's limit on the Fermi function's argument (fd._FD_XMAX) set to 60. For the second set, our script finds the mean squared velocity at each energy in bins of 0.005 meV, on up to eight randomly shifted k-meshes.", "BoltzTraP2 interpolated the bands from 590 k-points that symmetry leaves distinct, and misses further points near the edges by about 2 meV. The crystal's lattice planes lie up to 15.0 Å apart, so each k-point near a band edge was put on a line of 16 across the zone, at right angles to those planes. As a check, the sums were repeated with lines of half as many, and with a Fourier series that is smoother from one line to the next, each time with other random shifts. That changes the given tables of Seebeck coefficients and conductivities by 2% or less, with a coefficient's size taken as at least 86 μV/K and at most 500.", "The values without an axis are for grains of all orientations side by side. It can conduct under 5% as well along a as it does at best, so the coefficient there is of little use.", "The remaining notes are on the crystal's structure and ground state.", "The crystal's relaxation moved far from the starting structure.", "The crystal lies 120 meV per atom above another structure of this formula, a measured one (COD 1525918) in space group Cmc2_1 too but with its atoms arranged differently."]}, "run_times": {"this_property": ["r²SCAN single point (28 atoms, 20 k-points): 28 s on 4 vCPUs (AMD EPYC).", "r²SCAN single point (28 atoms, 96 k-points): 26 s on 16 vCPUs (AMD EPYC).", "r²SCAN single point with band energies, 3 runs (28 atoms, 20 k-points): from 24 s (bands at 39 k-points) to 29 s (bands at 48 k-points) on 16 vCPUs (AMD EPYC), summing to 79 s.", "r²SCAN+SOC single point with band energies, 3 runs (28 atoms, 20 k-points): from 75 s (bands at 26 k-points) to 99 s (bands at 123 k-points) on 16 vCPUs, summing to 4.2 min.", "r²SCAN+SOC single point with band energies, 3 runs (28 atoms, 20 k-points): from 7.5 min (bands at 130 k-points) to 9.3 min (bands at 131 k-points) on 16 vCPUs (Intel Xeon), summing to 25 min.", "BoltzTraP2, band interpolation and Boltzmann transport, 3 runs (28 atoms, 38 bands): from 46 s (318 irreducible k-points) to 63 s (590 irreducible k-points) on 4 vCPUs (Intel Xeon), summing to 2.9 min.", "Together these used 8.6 vCPU-hours."]}}